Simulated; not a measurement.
{"material": "amorphous Hf₆₁Si₃₉ oxide", "family": "amorphous high-κ oxides", "design": {"base": "Hf", "second": "Si", "second_percent": 39, "third": null, "third_percent": 0, "fourth": null, "fourth_percent": 0, "nitrogen": 0}, "nominal_atomic_percent": {"Hf": 20.33, "O": 66.67, "Si": 13.0}, "method": "The learned potential PET-MAD-S 1.6 cooled 6 melts of about 100 atoms (starting temperature 4200 to 4500 K) at 92 to 99 K/ps, with its pressure corrected to DFT's, to 45% of their starting temperature, and then to 300 K in a few ps. r²SCAN+rVV10 then relaxed each glass's atoms and volume at 0 K. Springs kept the hot anions from pairing. So fast a quench leaves more disorder than a real glass has, and the composition may really crystallise or unmix. VASP then calculated the cells in r²SCAN+rVV10 at one k-point, without spin. A cell counts as relaxed if no force is over 0.15 eV/Å. A learned potential proposes how the ions follow a strain or a field, and directions in which it slides are pinned. That can leave one cell's modulus a fifth too high. The moduli are Voigt's averages, an upper bound. Neighbours are counted within 1.32 times the cation's usual distance to its three nearest anions, and their means are over the cations. The mean bond length averages each kind of bond's median. The formation energy is from the elements' crystals and molecules, whose runs had their own cutoff and k-meshes, with no correction. The electrons' responses are plain r²SCAN's. The spectrum is of independent electrons on a finer mesh, with the empty bands raised by HSE06's shift. Tauc's line is fitted where α is 30,000 to 200,000 per cm, and no gap is given where it ends well below the cells' lowest transitions. The index is at 633 nm, from ε∞ in a finite field, with that spectrum's dispersion.", "check_against_measurements": {"summary": "Against measurements on dense films and bulk glasses of oxides and oxynitrides, this method's mean error, and its root-mean-square error in a change, were: density 1% low and 5% (45 cases); Young's modulus 18% low and 21% (29 cases); index 1% high and 3% (34 cases); dielectric constant κ 3% low and 37% (76 cases); Tauc gap 13% low and 23% (31 cases, and 1 with no value). Over amorphous materials of all sorts, they were 1% high and 2% for 50 bond lengths, and 1% high and 13% for 53 coordination numbers. No formation energy or thermal conductivity was compared.", "properties": {"density": {"bar": "met", "least_change_taken_as_resolved": "12%"}, "Young's modulus": {"bar": "missed, with an error in a change of 21% (23% among films), against a bar of 11% and 64% for predicting no change", "least_change_taken_as_resolved": "26%"}, "refractive index": {"bar": "missed, with an error in a change of 4.1% among films, against a bar of 3.5% and 19% for predicting no change", "least_change_taken_as_resolved": "7%"}, "dielectric constant κ": {"bar": "missed, with an error in a change of 37% (45% among films), against a bar of 15% and 90% for predicting no change", "least_change_taken_as_resolved": "57%"}, "Tauc gap": {"bar": "missed, with an error in a change of 23%, against a bar of 9% and 39% for predicting no change", "least_change_taken_as_resolved": "26%"}, "mean bond length": {"bar": "missed, with an error in a change of 2.7% among films, against a bar of 2% and 22% for predicting no change", "least_change_taken_as_resolved": "4%"}, "mean coordination number": {"bar": "missed, with an error in a change of 13% (15% among films), against a bar of 10% and 69% for predicting no change", "least_change_taken_as_resolved": "17%"}}}, "density_g_per_cm3": {"mean": 6.662, "standard_error": 0.105, "cells": 6}, "youngs_modulus_gpa": {"mean": 116.363, "standard_error": 4.389, "cells": 6}, "refractive_index": {"mean": 1.873, "standard_error": 0.013, "cells": 4}, "static_dielectric_constant": {"mean": 12.276, "standard_error": 0.644, "cells": 4}, "tauc_gap_ev": {"mean": 5.913, "standard_error": 0.067, "cells": 4}, "mean_coordination": {"mean": 5.38, "standard_error": 0.079, "cells": 6}, "mean_bond_length_angstrom": {"mean": 1.963, "standard_error": 0.007, "cells": 6}, "formation_energy_ev_per_atom": {"mean": -3.396, "standard_error": 0.007, "cells": 6}, "reuss_lower_bound_on_youngs_modulus_gpa": 104.472, "neighbours": {"Hf": {"O": {"number": 6.213, "median_distance_angstrom": 2.103}}, "O": {"Hf": {"number": 1.895, "median_distance_angstrom": 2.103}, "Si": {"number": 0.795, "median_distance_angstrom": 1.631}}, "Si": {"O": {"number": 4.077, "median_distance_angstrom": 1.631}}}, "spectrum": {"note": "Near and below the gap it includes the defect states that so fast a quench leaves.", "photon_energy_ev": [4.9, 5.4, 5.9, 6.4, 6.9, 7.4, 7.9, 8.4, 8.9], "epsilon_2": [0.0, 0.004, 0.043, 0.29, 1.062, 2.18, 3.046, 3.593, 3.696]}, "notes_on_the_results": {"remarks": ["HSE06's highest filled and lowest empty levels at Γ, which may be a defect's, lie 5.78, 5.20, 5.61, 6.00 eV apart in the cells. It puts the six levels on each side of the gap 1.15 eV further apart, on average, than r²SCAN does.", "Tauc's line is fitted to the cells' mean r²SCAN spectrum of independent electrons, raised by that much, where α is 30,000 to 200,000 cm⁻¹. α first reaches 10,000 cm⁻¹ at 6.05 eV and 100,000 cm⁻¹ at 6.75 eV.", "The cells' own indices are 1.902, 1.881, 1.870, 1.838, and those cells' mean density is 6.665 g/cm³."]}, "run_times": ["melt and quench on the learned potential PET-MAD-S 1.6, 2 runs (99 atoms): 3,800 to 9,835 s each on 4 vCPUs (AMD EPYC, Intel Xeon).", "r²SCAN+rVV10 relaxation in VASP, 6 runs (99 to 102 atoms): 324 to 2,358 s each on 16 vCPUs (AMD EPYC, Intel Xeon).", "r²SCAN response to a field in VASP, 4 runs (99 to 102 atoms): 1,042 to 1,713 s each on 16 vCPUs (AMD EPYC, Intel Xeon).", "r²SCAN+rVV10 force constants in VASP, 4 runs (99 to 102 atoms): 445 to 815 s each on 16 vCPUs (AMD EPYC, Intel Xeon).", "r²SCAN+rVV10 elastic constants in VASP, 6 runs (99 to 102 atoms): 657 to 1,406 s each on 16 vCPUs (AMD EPYC).", "HSE06 levels in VASP, 4 runs (99 to 102 atoms): 123 to 434 s each on 16 vCPUs (AMD EPYC, Intel Xeon).", "r²SCAN optical spectrum in VASP, 4 runs (99 to 102 atoms): 471 to 1,038 s each on 16 vCPUs (AMD EPYC, Intel Xeon).", "melt and quench on the learned potential PET-MAD-S 1.6 (with VASP's single points, to correct its pressure), 4 runs (99 to 102 atoms): 5,094 to 5,209 s each on 4 vCPUs (AMD EPYC)."]}